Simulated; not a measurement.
{"formula": "Y2Be2SiO7", "space_group": "P-42_1m", "property": "effective masses", "method": {"name": "r²SCAN without spin–orbit coupling or phonons, as the bare bands' conductivity masses, averaged over each edge's carriers at 300 K", "program": "The DFT code and BoltzTraP2 26.3.1", "known_error": "We have no test on bands as narrow as its holes', whose masses depend strongly on the functional, and whose real carriers often hop as small polarons, while in our tests the electrons' masses of 12 semiconductors were 8% off HSE06's."}, "notes": ["A carrier's mass is the harmonic mean over directions.", "The distance to the next band is the least at one k-point, among the states within 0.1 eV of the edge.", "The remaining notes are on the crystal's structure and ground state.", "The gap in r²SCAN is typically 20 to 30% too narrow, by our tests."], "values": {"electron_mass_mₑ": 0.78, "electron_masses_by_direction_mₑ": {"in the ab plane": 0.75, "along c": 0.87}, "electron_density_of_states_mass_mₑ": 0.75, "effective_density_of_conduction_states_at_300_K_per_cm3": 1.6e+19, "conduction_bottom_at": "Γ", "distance_to_the_next_conduction_band_eV": 0.38, "hole_mass_mₑ": 6.9, "hole_masses_by_direction_mₑ": {"in the ab plane": 7.4, "along c": 6.1}, "hole_density_of_states_mass_mₑ": 12, "effective_density_of_valence_states_at_300_K_per_cm3": 9.9e+20, "valence_top_at": "A", "distance_to_the_next_valence_band_eV": 0.0}, "structure": {"cell": {"a": 7.285, "c": 4.754}, "sites": [["Y", "4e", 0.1591, 0.6591, 0.4932], ["Be", "4e", 0.3631, 0.8631, 0.0407], ["Si", "2a", 0, 0, 0], ["O", "2c", 0, 0.5, 0.8186], ["O", "4e", 0.3584, 0.8584, 0.7087], ["O", "8f", 0.0814, 0.1626, 0.8007]], "relaxed_in": "r²SCAN", "starting_structure": "a measured one from the Crystallography Open Database"}, "ground_state": {"method": "r²SCAN", "program": "dft", "energy_above_hull_meV_per_atom": 0, "magnetic_order": "none"}, "notes_on_the_results": {"notes": ["Two bands meet at the valence top."]}, "run_times": {"this_property": ["r²SCAN single point with band energies, 5 runs (24 atoms, 48 k-points): from 7 s (bands at 33 k-points) to 36 s (bands at 320 k-points) on 16 vCPUs (AMD EPYC), summing to 1.7 min.", "BoltzTraP2, band interpolation and Boltzmann transport (24 atoms, 9 bands, 323 irreducible k-points): 4 s on 4 vCPUs (Intel Xeon).", "Together these used 28 vCPU-minutes."]}}